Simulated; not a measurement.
{"formula": "LiSrIrF6", "space_group": "P312", "property": "band gap", "method": {"name": "HSE06, without phonons or spin–orbit coupling, but for the values that name the coupling", "program": "dft", "known_error": "We have no test on such crystals, and in our tests on nine compounds of Pd, Pt or Ir without moments, none an oxide, fluoride or chloride, HSE06 missed the measured gap by 0.3 eV on average, either way."}, "notes": ["If this gap lies between the filled and the empty d levels of Ir, excitations within that shell can absorb light far below it.", "The change that spin–orbit coupling makes to the gap is from HSE06 made self-consistent with it."], "values": {"band_gap_eV": 4.77, "gap_type": "indirect, but nearly direct", "valence_top_at": "M", "conduction_bottom_at": "L", "least_direct_gap_eV": 4.79, "least_direct_gap_at": "L", "band_gap_with_spin_orbit_eV": 4.42, "gap_type_with_spin_orbit": "direct, or nearly so", "least_direct_gap_with_spin_orbit_eV": 4.42}, "structure": {"cell": {"a": 5.265, "c": 5.269}, "sites": [["Li", "1a", 0, 0, 0], ["Sr", "1d", "1/3", "2/3", 0.5], ["Ir", "1e", "2/3", "1/3", 0], ["F", "6l", 0.3367, 0.0251, 0.79]], "relaxed_in": "r²SCAN", "starting_structure": "a calculated one from the Alexandria database"}, "ground_state": {"method": "r²SCAN", "program": "dft", "energy_above_hull_meV_per_atom": 41, "band_gap_eV": 3.11, "band_gap_with_spin_orbit_eV": 2.75, "magnetic_order": "none"}, "run_times": {"this_property": ["HSE06 single point with band energies, 2 runs (9 atoms, 4×4×4 k-mesh): 13 s (bands at 2 k-points) and 22 s (bands at 3 k-points) on 16 vCPUs (Intel Xeon).", "HSE06+SOC single point with band energies (9 atoms, 4×4×4 k-mesh, bands at 2 k-points): 2.4 min on 16 vCPUs (Intel Xeon).", "Together these used 48 vCPU-minutes."]}}